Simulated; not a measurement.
{"formula": "La4Se7S", "space_group": "P1", "property": "effective masses", "method": {"name": "r²SCAN+rVV10 without spin–orbit coupling or phonons, as the bare bands' conductivity masses, averaged over each edge's carriers at 300 K", "program": "The DFT code and BoltzTraP2 26.3.1"}, "notes": ["A carrier's mass is the harmonic mean over directions.", "The distance to the next band is the least at one k-point, among the states within 0.1 eV of the edge.", "Coordinates of k are in the reciprocal axes of the conventional cell."], "caution": "Some of these results are doubtful; see the notes after them.", "structure": {"cell": {"a": 4.236, "b": 8.482, "c": 8.53, "alpha": 89.85, "beta": 89.99, "gamma": 89.98}, "sites": [["La", "1a", 0, 0, 0], ["La", "1a", 0.0504, 0.5001, 0.9901], ["La", "1a", 0.4929, 0.2509, 0.5527], ["La", "1a", 0.5628, 0.7401, 0.5527], ["Se", "1a", 0.0188, 0.9987, 0.6403], ["Se", "1a", 0.1042, 0.7542, 0.2766], ["Se", "1a", 0.459, 0.9887, 0.2742], ["Se", "1a", 0.5191, 0.2483, 0.9088], ["Se", "1a", 0.5349, 0.7473, 0.9086], ["Se", "1a", 0.5988, 0.49, 0.2709], ["Se", "1a", 0.9531, 0.2584, 0.277], ["S", "1a", 0.0377, 0.499, 0.6393]], "relaxed_in": "r²SCAN+rVV10", "starting_structure": "a calculated one from the Materials Project"}, "values": {"electron_mass_mₑ": 0.42, "electron_masses_by_direction_mₑ": {"along c": 0.6, "across that direction": 0.36}, "electron_density_of_states_mass_mₑ": 0.42, "effective_density_of_conduction_states_at_300_K_per_cm3": 6.9e+18, "conduction_bottom_at": "Γ", "distance_to_the_next_conduction_band_eV": 0.83, "hole_mass_mₑ": 0.24, "hole_masses_by_direction_mₑ": {"at 2° from [110]": 0.1, "at 29° from the normal to the bc plane": 0.41, "along c": 34}, "hole_density_of_states_mass_mₑ": 1.4, "effective_density_of_valence_states_at_300_K_per_cm3": 4e+19, "valence_top_at": "zone-boundary point k = (0.5, 0.5, 0.5)", "distance_to_the_next_valence_band_eV": 0.01}, "ground_state": {"method": "r²SCAN+rVV10", "program": "dft", "energy_above_hull_meV_per_atom": 4, "magnetic_order": "none"}, "notes_on_the_results": {"notes": ["The gap of these bands, 0.32 eV, is well under HSE06's with spin–orbit coupling, 0.54, so a light band's mass is probably too light.", "The interpolation failed our checks on a uniform k-mesh of 180 points, so these masses are from one of 450, with any finer points near the band edges.", "The remaining notes are on the crystal's structure and ground state.", "In r²SCAN+rVV10, a gap as narrow as this crystal's is often half the real one, or less."], "on_the_method": {"known_error": "These bands' gap is far from HSE06's, which our tests don't cover, and a light band's mass can then be off by a factor of two or more."}}, "run_times": {"this_property": ["r²SCAN+rVV10 single point with band energies, 11 runs (12 atoms, 72 k-points): from 13 s (bands at 1 k-point) to 95 s (bands at 800 k-points) on 16 vCPUs (AMD EPYC), summing to 9.5 min.", "BoltzTraP2, band interpolation and Boltzmann transport (12 atoms, 3 bands, 626 irreducible k-points): 8 s on 4 vCPUs (AMD EPYC).", "BoltzTraP2, band interpolation and Boltzmann transport (12 atoms, 3 bands, 1,745 irreducible k-points): 25 s on 32 vCPUs (AMD EPYC).", "Together these used 2.8 vCPU-hours."]}}